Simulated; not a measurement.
{"formula": "C12H12N4", "space_group": "P2_1/c", "property": "spin–orbit splittings at the band edges", "method": {"name": "r²SCAN with spin–orbit coupling", "program": "dft", "known_error": "In our tests on 11 semiconductors with no atom heavier than tellurium, r²SCAN's split-off energies were typically 5% under the measured ones (in Carrier and Wei, arXiv:cond-mat/0403409), while its gaps are usually too narrow, and its spin splittings have had only one test against measurement (Sakano et al., arXiv:1205.3005)."}, "notes": ["The bands, and so the gap, were made self-consistent with spin–orbit coupling, with no atom moved.", "The crystal has an inversion, which with time reversal keeps every level twofold, so no band's spins are split.", "Coordinates of k are in the reciprocal axes of the conventional cell.", "The remaining notes are on the crystal's structure and ground state.", "In a crystal of molecules, the gap in r²SCAN+rVV10 was typically 35 to 45% narrower than by G₀W₀ in our tests."], "structure": {"cell": {"a": 9.49, "b": 5.827, "c": 9.629, "beta": 116.55}, "sites": [["C", "4e", 0.0477, 0.2411, 0.4044], ["C", "4e", 0.065, 0.0392, 0.4923], ["C", "4e", 0.1882, 0.1682, 0.8907], ["C", "4e", 0.208, 0.5837, 0.0695], ["C", "4e", 0.3405, 0.2392, 0.0309], ["C", "4e", 0.3489, 0.0001, 0.5536], ["H", "4e", 0.1788, -0.0176, 0.8765], ["H", "4e", 0.186, 0.2569, 0.2853], ["H", "4e", 0.3455, 0.1541, 0.1343], ["H", "4e", 0.3484, 0.5823, 0.9507], ["H", "4e", 0.4422, 0.1798, 0.0163], ["H", "4e", 0.4563, 0.5523, 0.1545], ["N", "4e", 0.0888, 0.6524, 0.6651], ["N", "4e", 0.2182, 0.7341, 0.6547]], "relaxed_in": "r²SCAN+rVV10", "starting_structure": "a measured one from the Crystallography Open Database"}, "values": {"r²SCAN_gap_without_the_coupling_eV": 2.55, "r²SCAN_gap_with_the_coupling_eV": 2.55, "valence_top_at": "near k = (0.16, 0.17, −0.32)", "conduction_bottom_at": "Γ", "valence_spin_splitting_meV": 0, "valence_spin_splitting_coefficient_α_eV_Å": 0, "conduction_spin_splitting_meV": 0, "conduction_spin_splitting_coefficient_α_eV_Å": 0}, "ground_state": {"method": "r²SCAN+rVV10", "program": "dft", "energy_above_hull_meV_per_atom": 230, "magnetic_order": "none"}, "notes_on_the_results": {"notes": ["Without the coupling, neither edge is a threefold level that lies clear of the other bands, so no split-off energy is given.", "The remaining notes are on the crystal's structure and ground state.", "Its volume ends 6% smaller than in the measured structure from which it began. The calculation leaves out thermal and zero-point expansion."]}, "run_times": {"this_property": ["r²SCAN single point, 2 runs (56 atoms): 7 s (24 k-points) and 13 s (96 k-points) on 16 vCPUs (AMD EPYC).", "r²SCAN single point with band energies, 2 runs (56 atoms, 24 k-points): 12 s (bands at 36 k-points) and 20 s (bands at 62 k-points) on 16 vCPUs (AMD EPYC).", "r²SCAN+SOC single point with band energies (56 atoms, 24 k-points, with a search for the band edges over many further k-points): 29 s on 16 vCPUs (AMD EPYC).", "Together these used 22 vCPU-minutes."]}}